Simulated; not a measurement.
{"formula": "NbS2", "space_group": "R3m", "property": "phonon spectrum", "method": {"name": "harmonic phonons by finite displacements in r²SCAN+rVV10", "program": "The DFT code for the forces and phonopy 4.13 for the dynamical matrices, with our own scripts for the force constants, their interpolation and the sums", "known_error": "In our tests of r²SCAN on magnetic insulators, mostly with a U, the highest optical frequency at Γ, without any longitudinal shift, was typically 1% from the measured one and at worst 35% (17 crystals), and the entropy, which lacks the spins' part, up to 22% too low (4). Those tests had phonopy's usual interpolation, and not this one, which hasn't been tested against measurement. It's least sure for the softest sound waves, which it can make too stiff or too soft, and so for the displacements, above all in layers, chains or molecules."}, "notes": ["The force constants are from frozen waves at 6 distinct wavevectors, on a superlattice that is at least 6 Å across. The softest waves were calculated again with more k-points.", "In its magnetic state the force constants repeat in a cell 2 times the primitive one, in which modes are counted.", "The band gap in r²SCAN+rVV10 is too small for Born charges, so the LO–TO splitting is left out near Γ, and the top of each band of modes may be too low. So may the highest frequency, and any gap between the bands may be too wide or not be real.", "The modes are counted in a larger cell than the crystal's primitive one, and each wave holds several of the crystal's own. So Γ, the zone's boundary and a wave that doubles the cell are here the larger cell's, and no frequency counts as the crystal's value at one of those.", "The sums over the modes are given whether or not the crystal survives to each temperature, and leave out anharmonicity, thermal expansion and the spins' part.", "Its gap is so narrow that its electrons were smeared as a metal's are.", "An instability between the calculated wavevectors could be missed, as could a weak one to a uniform strain.", "The Debye temperature is that of a Debye spectrum with the same mean frequency, and can lie far from the usual one, which rests on the sound waves.", "Wavevectors q are in the reciprocal axes of the conventional cell.", "The remaining notes are on the crystal's structure and ground state.", "r²SCAN+rVV10 can choose the wrong magnetic order, or give one to a crystal that really has none."], "caution": "Some of these results are doubtful; see the notes after them.", "values": {"has_imaginary_modes": false, "highest_frequency_cm-1": 404, "dispersion_in_the_larger_cell_cm-1": {"(ζ, 0, 0)": {"ζ = 0": [0, 0, 0, 123, 148, 205, 216, 223, 268, 269, 296, 315, 321, 323, 328, 383, 386, 387], "ζ = 3/8*": [38, 53, 87, 109, 135, 192, 226, 238, 262, 270, 294, 308, 314, 314, 332, 376, 386, 388], "ζ = 3/4*": [73, 75, 100, 103, 149, 155, 242, 248, 269, 273, 275, 301, 303, 309, 353, 363, 382, 385], "ζ = 9/8*": [51, 59, 86, 110, 138, 189, 223, 237, 259, 271, 299, 309, 315, 315, 334, 378, 382, 391], "ζ = 3/2": [28, 28, 57, 128, 151, 202, 211, 218, 264, 271, 301, 316, 320, 325, 329, 378, 384, 404]}, "(ζ, ζ, 0)": {"ζ = 0": [0, 0, 0, 123, 148, 205, 216, 223, 268, 269, 296, 315, 321, 323, 328, 383, 386, 387], "ζ = 1/6*": [85, 88, 121, 130, 159, 164, 250, 254, 277, 279, 281, 299, 302, 305, 340, 350, 383, 386], "ζ = 1/4*": [78, 108, 123, 155, 175, 188, 240, 271, 276, 286, 291, 304, 306, 310, 320, 354, 382, 384], "ζ = 1/3*": [86, 127, 135, 178, 192, 201, 251, 278, 286, 295, 299, 304, 304, 310, 314, 343, 380, 382], "ζ = 1/2": [126, 130, 147, 150, 182, 191, 262, 265, 277, 290, 293, 299, 317, 321, 323, 325, 380, 384]}, "(0, 0, ζ)": {"ζ = 0": [0, 0, 0, 123, 148, 205, 216, 223, 268, 269, 296, 315, 321, 323, 328, 383, 386, 387], "ζ = 3/8*": [11, 11, 22, 124, 148, 204, 216, 222, 267, 270, 297, 316, 321, 323, 328, 380, 386, 391], "ζ = 3/4*": [20, 21, 41, 126, 149, 203, 214, 221, 266, 270, 299, 316, 320, 324, 328, 378, 385, 397], "ζ = 9/8*": [26, 26, 53, 127, 150, 202, 212, 219, 265, 271, 300, 316, 320, 324, 329, 378, 384, 402], "ζ = 3/2": [28, 28, 57, 128, 151, 202, 211, 218, 264, 271, 301, 316, 320, 325, 329, 378, 384, 404]}}, "density_of_states": {"bin_width_cm-1": 25, "percent_of_modes": [0, 1, 3, 4, 6, 7, 5, 8, 2, 4, 9, 16, 20, 4, 2, 12, 0]}, "mean_frequency_cm-1": 252, "mean_frequency_by_element_cm-1": {"Nb": 196, "S": 280}, "debye_temperature_of_the_mean_frequency_K": 484, "widest_gap_cm-1": 0, "zero_point_energy_meV_per_atom": 46.9, "vibrational_free_energy_meV_per_atom": {"50 K": 47, "100 K": 45, "200 K": 33, "298 K": 13, "600 K": -91, "1000 K": -287}, "vibrational_entropy_J_per_K_mol_atoms": {"50 K": 1.5, "100 K": 5.9, "200 K": 16.1, "298 K": 24.2, "600 K": 40.4, "1000 K": 52.9}, "isochoric_heat_capacity_J_per_K_mol_atoms": {"50 K": 3.3, "100 K": 10.1, "200 K": 18.8, "298 K": 21.8, "600 K": 24.1, "1000 K": 24.6}, "isochoric_specific_heat_at_298_K_J_per_g_K": 0.417, "mean_on_site_force_constant_N_per_m": {"Nb": 262, "S": 160}, "rms_displacement_along_one_axis_at_298_K_Å": {"Nb": 0.077, "S": 0.084}, "rms_displacement_along_one_axis_at_0_K_Å": {"Nb": 0.035, "S": 0.047}, "rms_displacement_by_axis_at_298_K_Å": {"Nb": {"c": 0.096, "perpendicular to c": 0.065}, "S": {"c": 0.09, "perpendicular to c": 0.081}}}, "measured": ["Measured: Debye temperature 361 K (3-layer polytype, powder, calorimetric, relaxation calorimetry).", "Measured on NbS2 (phase not stated): standard entropy 71 J/(mol K) (298.15 K)."], "structure": {"cell": {"a": 3.34, "c": 18.384}, "sites": [["Nb", "3a", 0, 0, 0], ["S", "3a", 0, 0, 0.2487], ["S", "3a", 0, 0, 0.4183]], "relaxed_in": "r²SCAN+rVV10", "starting_structure": "a calculated one from the Materials Project"}, "ground_state": {"method": "r²SCAN+rVV10", "program": "dft", "energy_above_hull_meV_per_atom": 0, "magnetic_order": "antiferromagnetic"}, "notes_on_the_results": {"notes": ["For the interpolation, each force constant is shared among its pair's periodic images, with weights that fall as the seventh power of their distance, and the shares are then adjusted to meet Born and Huang's conditions of rotational invariance and zero stress. That leaves the modes at the superlattice's own wavevectors as they were calculated.", "At Γ the 15 optical modes run from 123 to 387 cm⁻¹.", "On the zone's boundary, where a wave doubles the cell, the lowest mode at the softest points is 28 cm⁻¹ at q = (0, 0, 3/2), 69 cm⁻¹ at q = (1/4, 0, 1/4), 76 cm⁻¹ at q = (0, 1/4, 5/4) and 122 cm⁻¹ at q = (1/4, 1/4, 3/4). The softest has 60% of its kinetic energy on Nb and 40% on S, and moves the atoms mostly perpendicular to c.", "The spectrum has no gap wider than 6 cm⁻¹.", "The displacements are rough, since they rest on long waves that slide layers, chains or molecules past one another.", "The forces are those of its calculated antiferromagnetic order at 0 K.", "The dispersion's lines are in the reciprocal axes of the conventional cell, and run from Γ up to the wave that doubles the cell in which modes are counted, so each point also has the modes that are folded onto it. A point with * is interpolated, which is least sure for the lowest branches, and can make a real mode imaginary, or an imaginary one real. On a superlattice under 10 Å across, a low mode with * can be off by half or more, as one was in our test of HfVGe. The moments make some equivalent directions unlike. Each line is only one of those, and its indices don't say which. Without the LO–TO splitting, its longitudinal modes may be too low at ζ = 0, and any interpolated point is less sure.", "The remaining notes are on the crystal's structure and ground state.", "In its magnetic order, a distortion shifts atoms by up to 0.01 Å, which is averaged out in the structure that is given.", "Calculated moments can open a gap as narrow as this crystal's in one that is really a metal, as r²SCAN's do in TaSe₂, though a real gap may also be wider."]}, "run_times": {"this_property": ["r²SCAN+rVV10 single point, 110 runs (spin-polarised): from 2.0 min (12 atoms, 440 k-points) to 49 min (24 atoms, 468 k-points) on 16 vCPUs, summing to 12 h.", "phonopy, phonon spectrum and thermal properties from given force constants (6 atoms): 2 s on 4 vCPUs (AMD EPYC).", "phonopy, phonon spectrum and thermal properties from given force constants (6 atoms): 3 s on 1 vCPU (Intel Xeon).", "phonopy, phonon density of states from given force constants (6 atoms): 1 s on 1 vCPU (Intel Xeon).", "phonopy, phonon dispersion from given force constants (6 atoms): 1 s on 1 vCPU (Intel Xeon).", "Together these used 186 vCPU-hours."]}}